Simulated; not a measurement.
{"formula": "Sr2Cu4Ga3Al", "space_group": "P-4m2", "property": "optical response and colour of a metal", "method": {"name": "r²SCAN", "program": "dft", "known_error": "In our tests on 21 metals, its reflectance near 633 nm missed the measured one by 4 percentage points in the median, but by 19 to 28 in copper, TiN and AuAl₂, and in an earlier test by 38 in VN."}, "notes": ["The spectrum is that of independent particles, without local fields or spin–orbit coupling. The free electrons' damping isn't calculated, but taken as 0.1 eV. The transitions between bands are smeared by 0.1 eV, and their lifetimes, which would smooth peaks and dips, are left out.", "A reflectance is a flat surface's at normal incidence, and the colour is that of its mirror reflection in daylight. They and ε are means over polarisations. The film is free-standing and has that mean ε, and the sunlight is AM1.5G. The sphere is far smaller than the wavelength, and a value for a range is a mean over photon energy. The dip is the lowest clear local minimum from 390 to 750 nm, and its place is only rough.", "r²SCAN puts the filled d bands of Cu too high, so any transitions from them begin too low, in a true metal by some tenths of an eV.", "The lowest plasmon is taken as the first energy at which ε₁ rises through zero with an ε₂ under 2, or under 5 if that zero is sharp. The strongest peak of energy loss can lie far higher. Over 8 eV ε₁ often grazes zero, so the plasmon can be many eV wide, and another zero could have counted. Its energy hasn't been tested against measurement."], "structure": {"cell": {"a": 4.268, "c": 10.324}, "sites": [["Sr", "2g", 0, 0.5, 0.2456], ["Cu", "1a", 0, 0, 0], ["Cu", "1b", 0.5, 0.5, 0], ["Cu", "2g", 0, 0.5, 0.6305], ["Ga", "1c", 0.5, 0.5, 0.5], ["Ga", "2g", 0, 0.5, 0.8817], ["Al", "1d", 0, 0, 0.5]], "relaxed_in": "r²SCAN", "starting_structure": "a calculated one from the Alexandria database"}, "values": {"unscreened_plasma_energy_of_free_electrons_eV": 5.28, "least_unscreened_plasma_energy_over_polarisations_eV": 3.95, "polarisation_of_plasmon_and_onset": "across c", "lowest_plasmon_eV": 12.75, "interband_onset_eV": null, "reflectance_percent": {"450 nm": 61, "550 nm": 71, "633 nm": 73, "650 nm": 72}, "permittivity_at_633_nm": {"ε1": -15, "ε2": 16}, "dip_in_reflectance": {"wavelength_nm": 710, "reflectance_percent": 69}, "interband_ε2": {"0.5 eV": 80, "0.75 eV": 33, "1 eV": 30, "1.25 eV": 26, "1.5 eV": 23, "2 eV": 14, "3 eV": 5.4, "5 eV": 5.6}, "plasmonic_quality_−ε1/ε2_at_633_nm": 0.97, "colour_CIELAB": {"L*": 87, "a*": -1, "b*": 9, "C*": 9}, "sunlight_absorbed_by_an_opaque_piece_percent": 30, "daylight_through_a_10_nm_film_percent": 34, "width_of_hyperbolic_range_eV": 0.0, "absorption_of_a_small_sphere_in_water_um2_per_um3": {"400 to 700 nm": 29, "700 to 1350 nm": 4.5}, "mean_interband_ε2_from_800_to_2500_nm": 33}, "ground_state": {"method": "r²SCAN", "program": "dft", "energy_above_hull_meV_per_atom": 71, "magnetic_order": "none"}, "notes_on_the_results": {"notes": ["The free electrons' plasma energy is 5.28 eV (5.8 across c and 4.0 along c). The plasmon is given for light polarised across c, where the crystal conducts best. With the transitions between bands, the lowest plasmon lies at 12.75 eV, where that polarisation's ε₁ rises through zero and ε₂, with the free electrons' part, is 0.59.", "Up to 8 eV, the mean ε₂ of the transitions between bands has a local peak of 8.1 at 4.4 eV. For light polarised across c, the ε₂ of the transitions between bands is already over 1 at 0.3 eV, the lowest energy that is looked at, so no onset is given. A clear window, in which it stays under 1 just above the plasmon, is looked for only where the plasmon lies under 5 eV.", "At 633 nm, depending on the polarisation, it reflects 72% across c and 75% along c, a contrast of 3 points.", "Between 0.5 and 5 eV, a small sphere of it in water absorbs with its most prominent peak at 2.92 eV, where its cross-section for each volume is 62 μm² per μm³ and ε is −3.0 + 2.8i for the polarisation that absorbs most. By 5 eV that cross-section has risen further, to 96. The sphere's plasmon needs ε₁ near −3.5 and a small ε₂.", "From 3.16 eV to 4.36 eV, ε₁ is negative for one polarisation and positive for another. But to count as hyperbolic it has to be larger in size than ε₂ in both, and no such range is 0.05 eV wide. Within that stretch it comes nearest at 3.83 eV, where ε is −2.0 + 6.3i across c and 1.9 + 5.8i along c."]}, "run_times": {"this_property": ["r²SCAN single point with independent-particle optics (10 atoms, 294 k-points, 147-point k-mesh for the optics, 138 bands, k·p interpolation between the k-points): 2.0 min on 4 vCPUs (Intel Xeon)."]}}